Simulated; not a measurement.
{"material": "amorphous SiO₂/largely crystalline HfO₂ with an oxide layer of 50% Bi and 50% La", "family": "dipole layers between amorphous silica and largely crystalline hafnia", "design": {"dopant": "La", "codopant": "Bi", "share": 50}, "added_cations_1e14_per_cm2": {"Bi": 3.63, "La": 3.63}, "method": "Learned potentials made this structure. NEP89 quenched the two films, and PET-MAD relaxed them, and then, with every mass set to 25 u, melted the middle of the stack at 5000 K, held it at 3200 K for 4.5 ps, cooled it to 1400 K in 9 ps and then to 100 K, and relaxed it. r²SCAN at 500 eV (PAW, Γ point, dipole correction) then relaxed it for up to 12 steps, towards 0.12 eV/Å. Atoms tagged 0 stayed where the potentials put them, and those tagged 2 moved as one body. The undoped stacks' and crystalline oxides' values were calculated beforehand in the DFT code, with the same PAW files. A threshold shift is the vacuum step of a blank, which is the same stack with a layer of HfO₂, less this stack's.", "check_against_measurements": "This method missed its check: for six elements, differences between mean shifts were 0.32 V off, where 0.25 was allowed and predicting no change gives 0.44. That supports a large change's direction, and not its size. The other quantities are unchecked. No measured shift was compared for Bi.", "limits": "There is no silicon channel, gate metal or fixed charge, and the layer was put at the interface by hand. The potentials have no explicit long-range electrostatics. PET-MAD's energies favour large dipoles more than r²SCAN's do, so it probably exaggerates differences between layers. The slab's free faces can set its gap. The melt's height is fixed by an assumed volume for each oxide, which the added thickness mostly repeats.", "note": "This is one small glass. Its step scatters from glass to glass by 0.6 to 1.2 V, depending on the layer, so only the mean of many is a prediction. A state's shares are as the DFT code divides it among the atoms, and another division would give other shares.", "zero_of_the_shifts": "The blank only adds HfO₂ to HfO₂, which should shift nothing, yet its vacuum step lies 0.26 ± 0.05 V from that of the stack with no layer, for an unknown cause. So the zero of these shifts is unsure by about that much, and those from the blank were mostly more negative than the measured ones.", "threshold_shift_of_all_cells_V": {"mean": -0.727, "standard_error": 0.077, "cells": 128, "mean_from_the_stack_with_no_layer": -0.463}, "r2SCAN": {"vacuum_step_hafnia_less_silica_eV": -2.047, "slab_gap_eV": 3.718, "highest_filled_state_shares": {"O": 0.78, "Si": 0.02, "Hf": 0.01, "Bi": 0.17, "La": 0.01}, "lowest_empty_state_shares": {"O": 0.43, "Si": 0.02, "Hf": 0.07, "Bi": 0.4, "La": 0.08}, "threshold_shift_V": 0.429, "largest_force_left_eV_per_angstrom": 0.097, "dopants": {"Bi": {"effective_coordination_number": 3.62, "oxygen_bond_angstrom": 2.194, "share_of_its_oxygens_on_Si": 0.69, "share_of_its_oxygens_on_Hf": 0.31}, "La": {"effective_coordination_number": 6.29, "oxygen_bond_angstrom": 2.483, "share_of_its_oxygens_on_Si": 0.41, "share_of_its_oxygens_on_Hf": 0.68}}, "Si_O_Si_bridges": 40, "oxygens_on_one_Si": 16, "O_O_bonds": 0}, "structure_from_the_learned_potentials": {"cell_angstrom": [10.5, 10.5, 30.0], "elements": "O O O O O O Si Si O Si Si O Si Si O O O Si O O O O O Si O Si O O O O O O Si O O Si Si Si O Si O O O O Si O O O Si O O Si Si Si O Si O O O Si O Si O O O Si O O O Si O O O Hf O Hf O O Hf O O O O O Hf Hf O O O O O O Hf O Hf O O O O Hf O O O O O O Hf Hf Hf Hf O O Hf O O O Hf Hf O O O Hf O O O Hf Hf Hf O Hf O O O Hf Hf O O Hf O O O O O Hf Bi Bi O O O O O Bi La O O La O Bi O O O La O La", "tags": "01001011010111000000111110000110010111011001010100001110001000111111111121122112221212221211211211112221111212112222212221212222212112111211211111111111111111111111", "positions_angstrom": [[6.141, 8.973, 7.56], [3.559, 2.107, 11.28], [9.391, 1.949, 9.32], [10.166, 5.298, 6.514], [0.799, 7.815, 10.197], [6.963, 2.756, 8.673], [8.339, 3.197, 9.415], [0.872, 10.142, 13.321], [1.742, 6.793, 5.742], [4.627, 8.548, 10.593], [8.683, 5.002, 7.121], [8.828, 0.757, 11.408], [7.776, 7.246, 14.582], [7.002, 2.815, 14.576], [5.403, 3.307, 6.715], [3.148, 7.397, 7.919], [1.824, 9.548, 8.244], [3.17, 6.574, 6.515], [3.683, 3.306, 8.693], [4.172, 9.455, 9.31], [7.072, 7.157, 13.115], [7.408, 2.061, 13.184], [8.743, 7.745, 11.108], [3.371, 3.444, 10.33], [4.309, 6.991, 10.33], [0.199, 6.823, 6.265], [8.494, 9.266, 6.836], [4.538, 7.1, 5.786], [6.724, 8.22, 5.265], [2.858, 2.668, 13.889], [1.589, 0.816, 12.447], [7.877, 6.436, 6.899], [0.592, 8.653, 8.83], [1.875, 4.001, 10.636], [10.077, 9.801, 9.314], [9.032, 0.436, 9.807], [10.334, 7.721, 11.514], [3.659, 9.283, 13.386], [7.638, 0.006, 9.075], [7.216, 7.413, 11.523], [4.881, 2.872, 19.29], [3.407, 5.007, 6.766], [8.854, 4.558, 8.694], [0.216, 6.344, 12.234], [5.357, 8.448, 6.204], [5.762, 2.052, 15.309], [4.016, 9.436, 6.546], [7.993, 8.825, 14.946], [8.147, 7.855, 6.054], [7.968, 3.675, 6.435], [6.979, 1.038, 6.727], [7.304, 10.127, 7.548], [3.049, 1.531, 12.712], [5.251, 5.699, 10.17], [2.114, 9.194, 13.884], [4.506, 4.257, 7.682], [0.11, 7.644, 7.667], [5.345, 5.358, 8.595], [9.172, 6.444, 14.666], [3.329, 9.028, 7.994], [9.567, 7.525, 5.287], [6.842, 2.643, 7.063], [8.012, 3.33, 10.981], [0.164, 0.184, 14.672], [6.202, 8.622, 11.045], [8.588, 2.264, 12.085], [4.524, 4.458, 10.906], [1.39, 5.295, 18.99], [6.709, 6.063, 10.761], [1.696, 6.717, 17.519], [0.019, 9.062, 12.453], [9.926, 2.964, 12.674], [10.311, 3.622, 24.733], [6.867, 9.517, 18.744], [10.48, 3.205, 17.363], [10.31, 10.312, 23.208], [5.06, 9.194, 22.92], [6.471, 3.807, 17.387], [4.909, 6.704, 20.611], [5.059, 6.472, 22.721], [5.06, 3.942, 22.911], [6.808, 3.623, 24.73], [1.374, 10.479, 18.99], [8.56, 9.197, 22.915], [5.217, 1.349, 20.657], [6.81, 5.061, 23.201], [10.312, 6.428, 24.673], [10.308, 1.179, 24.684], [6.823, 2.676, 20.917], [1.559, 9.192, 22.916], [10.302, 5.233, 21.047], [8.725, 0.132, 19.052], [1.559, 7.72, 24.305], [3.196, 7.776, 20.53], [5.409, 1.917, 17.31], [8.561, 3.947, 22.919], [5.719, 8.826, 17.193], [3.27, 5.198, 20.952], [6.865, 5.579, 20.999], [8.544, 1.434, 20.606], [5.067, 1.221, 22.724], [8.56, 6.475, 22.718], [3.307, 8.868, 24.735], [8.332, 8.096, 19.32], [5.636, 8.292, 19.774], [10.29, 10.482, 21.072], [6.826, 4.086, 19.401], [1.56, 2.473, 24.309], [8.72, 6.56, 20.569], [5.059, 7.721, 24.308], [8.379, 2.716, 15.471], [3.358, 0.463, 21.026], [10.312, 5.059, 23.201], [3.31, 6.426, 24.677], [1.564, 6.47, 22.719], [10.308, 8.87, 24.732], [3.31, 10.306, 23.207], [10.232, 9.184, 19.297], [6.809, 6.429, 24.676], [6.81, 8.87, 24.733], [8.561, 1.227, 22.724], [1.491, 1.209, 20.564], [1.562, 3.94, 22.915], [8.661, 5.25, 18.979], [3.311, 3.62, 24.732], [3.311, 5.058, 23.202], [8.559, 7.725, 24.303], [5.061, 2.475, 24.306], [3.312, 1.178, 24.676], [10.384, 3.822, 19.262], [1.556, 1.22, 22.726], [6.928, 6.612, 15.834], [6.838, 0.075, 20.976], [6.81, 10.313, 23.208], [3.312, 4.328, 18.901], [10.321, 2.476, 20.756], [8.462, 2.772, 19.043], [8.56, 2.474, 24.31], [5.225, 0.38, 18.903], [3.667, 8.928, 11.819], [6.814, 1.18, 24.684], [1.986, 2.84, 19.464], [3.166, 5.972, 17.538], [1.546, 6.622, 20.607], [0.99, 4.401, 12.528], [0.191, 8.211, 15.536], [10.367, 7.784, 20.849], [3.776, 0.726, 16.701], [5.15, 5.422, 19.062], [7.037, 0.63, 17.18], [9.972, 9.245, 17.245], [6.086, 9.808, 15.319], [8.8, 4.866, 16.341], [4.029, 0.4, 13.375], [3.693, 3.422, 16.966], [9.351, 1.083, 16.773], [4.629, 8.446, 14.339], [2.339, 2.081, 15.955], [2.174, 8.035, 16.567], [0.375, 6.223, 16.715], [1.294, 7.726, 18.809], [5.122, 5.362, 15.963], [6.601, 4.365, 14.507], [3.451, 9.226, 18.342]]}, "structure_after_r2SCAN": {"cell_angstrom": [10.5, 10.5, 30.0], "elements": "O O O O O O Si Si O Si Si O Si Si O O O Si O O O O O Si O Si O O O O O O Si O O Si Si Si O Si O O O O Si O O O Si O O Si Si Si O Si O O O Si O Si O O O Si O O O Si O O O Hf O Hf O O Hf O O O O O Hf Hf O O O O O O Hf O Hf O O O O Hf O O O O O O Hf Hf Hf Hf O O Hf O O O Hf Hf O O O Hf O O O Hf Hf Hf O Hf O O O Hf Hf O O Hf O O O O O Hf Bi Bi O O O O O Bi La O O La O Bi O O O La O La", "tags": "01001011010111000000111110000110010111011001010100001110001000111111111121122112221212221211211211112221111212112222212221212222212112111211211111111111111111111111", "positions_angstrom": [[6.141, 8.973, 7.56], [3.637, 2.065, 11.23], [9.391, 1.949, 9.32], [10.166, 5.298, 6.514], [0.829, 7.798, 10.173], [6.963, 2.756, 8.673], [8.341, 3.196, 9.412], [0.949, 10.106, 13.272], [1.742, 6.793, 5.742], [4.649, 8.531, 10.576], [8.683, 5.002, 7.121], [8.882, 0.723, 11.393], [7.911, 7.189, 14.552], [7.143, 2.754, 14.52], [5.403, 3.307, 6.715], [3.148, 7.397, 7.919], [1.824, 9.548, 8.244], [3.17, 6.574, 6.515], [3.683, 3.306, 8.693], [4.172, 9.455, 9.31], [7.15, 7.132, 13.111], [7.478, 1.982, 13.135], [8.776, 7.726, 11.091], [3.402, 3.419, 10.326], [4.327, 6.977, 10.314], [0.199, 6.823, 6.265], [8.494, 9.266, 6.836], [4.538, 7.1, 5.786], [6.724, 8.22, 5.265], [2.944, 2.618, 13.834], [1.681, 0.758, 12.386], [7.877, 6.436, 6.899], [0.592, 8.653, 8.83], [1.903, 3.95, 10.662], [10.077, 9.801, 9.314], [9.039, 0.43, 9.793], [10.369, 7.677, 11.484], [3.737, 9.258, 13.356], [7.638, 0.006, 9.075], [7.251, 7.39, 11.511], [5.078, 2.749, 19.217], [3.407, 5.007, 6.766], [8.854, 4.558, 8.694], [0.252, 6.288, 12.176], [5.357, 8.448, 6.204], [5.88, 2.034, 15.247], [4.016, 9.436, 6.546], [8.13, 8.762, 14.917], [8.147, 7.855, 6.054], [7.968, 3.675, 6.435], [6.979, 1.038, 6.727], [7.304, 10.127, 7.548], [3.135, 1.484, 12.656], [5.266, 5.684, 10.172], [2.203, 9.2, 13.891], [4.506, 4.257, 7.682], [0.11, 7.644, 7.667], [5.345, 5.358, 8.595], [9.308, 6.389, 14.598], [3.329, 9.028, 7.994], [9.567, 7.525, 5.287], [6.842, 2.643, 7.063], [8.044, 3.317, 10.982], [0.226, 0.157, 14.602], [6.224, 8.595, 11.04], [8.653, 2.232, 12.047], [4.534, 4.45, 10.913], [1.598, 5.174, 18.869], [6.723, 6.04, 10.769], [1.906, 6.588, 17.408], [0.103, 8.999, 12.435], [9.998, 2.921, 12.627], [10.541, 3.502, 24.62], [7.075, 9.371, 18.578], [10.712, 3.07, 17.256], [10.539, 10.193, 23.095], [5.29, 9.074, 22.807], [6.678, 3.688, 17.318], [5.134, 6.586, 20.494], [5.289, 6.352, 22.608], [5.29, 3.823, 22.798], [7.037, 3.503, 24.618], [1.571, 10.362, 18.864], [8.789, 9.078, 22.802], [5.441, 1.211, 20.554], [7.039, 4.941, 23.088], [10.542, 6.309, 24.56], [10.537, 1.059, 24.572], [7.041, 2.543, 20.812], [1.788, 9.073, 22.803], [10.528, 5.1, 20.938], [8.92, 0.002, 18.929], [1.788, 7.6, 24.192], [3.415, 7.635, 20.401], [5.599, 1.813, 17.235], [8.79, 3.828, 22.806], [5.883, 8.741, 17.048], [3.486, 5.078, 20.854], [7.091, 5.455, 20.894], [8.76, 1.295, 20.49], [5.297, 1.102, 22.611], [8.789, 6.355, 22.605], [3.536, 8.749, 24.622], [8.538, 7.969, 19.233], [5.845, 8.163, 19.627], [10.506, 10.347, 20.96], [7.046, 3.958, 19.311], [1.789, 2.354, 24.196], [8.943, 6.429, 20.455], [5.289, 7.602, 24.195], [8.526, 2.618, 15.394], [3.58, 0.327, 20.912], [10.542, 4.939, 23.089], [3.54, 6.306, 24.564], [1.794, 6.35, 22.606], [10.538, 8.75, 24.619], [3.539, 10.187, 23.094], [10.436, 9.053, 19.187], [7.039, 6.309, 24.563], [7.04, 8.751, 24.62], [8.79, 1.107, 22.611], [1.711, 1.074, 20.441], [1.791, 3.821, 22.802], [8.886, 5.128, 18.865], [3.541, 3.5, 24.619], [3.54, 4.939, 23.089], [8.788, 7.605, 24.19], [5.291, 2.355, 24.193], [3.542, 1.058, 24.563], [10.603, 3.682, 19.151], [1.785, 1.1, 22.614], [7.095, 6.533, 15.812], [7.062, -0.055, 20.898], [7.04, 10.193, 23.096], [3.527, 4.209, 18.817], [10.542, 2.33, 20.64], [8.684, 2.652, 18.949], [8.79, 2.355, 24.197], [5.481, 0.262, 18.802], [3.675, 8.891, 11.796], [7.044, 1.06, 24.571], [2.207, 2.718, 19.373], [3.383, 5.857, 17.448], [1.762, 6.495, 20.491], [1.035, 4.369, 12.532], [0.385, 8.068, 15.439], [10.586, 7.653, 20.741], [3.982, 0.603, 16.628], [5.362, 5.297, 18.967], [7.218, 0.511, 17.03], [10.161, 9.088, 17.146], [6.23, 9.765, 15.183], [8.955, 4.763, 16.251], [4.13, 0.367, 13.323], [3.873, 3.304, 16.895], [9.538, 0.958, 16.639], [4.72, 8.406, 14.276], [2.525, 1.957, 15.898], [2.378, 7.904, 16.457], [0.599, 6.08, 16.584], [1.499, 7.593, 18.699], [5.282, 5.274, 15.866], [6.823, 4.321, 14.441], [3.664, 9.094, 18.218]]}, "run_times": ["melt and quench of 2 cells with the learned potential PET-MAD, 64 runs (164 atoms): 2,328 to 7,603 s each on 4 vCPUs (AMD EPYC, Intel Xeon).", "r²SCAN relaxation, 128 runs (164 atoms): 131 to 1,027 s each on 16 vCPUs (AMD EPYC, Intel Xeon).", "HSE06 single point, 4 runs (164 atoms): 417 to 1,067 s each on 16 vCPUs (AMD EPYC, Intel Xeon)."]}